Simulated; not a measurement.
{"what": "The least recoil energy that knocks HfBr₂ off a surface, as in sputtering and in the ion step of plasma atomic layer etching", "surface": "bare monoclinic HfO₂(-111), then modified (O replaced by 2 Br: 4 in the cell, or 3.1 per nm²)", "kick": "It's given to the group HfBr₂, led by its Hf, with ligands that it shared with its neighbours, along the outward normal. All its atoms get the same velocity, whereas a real collision usually hits one. Of a recoil of the Hf alone, only 53% would be the motion of the group as a whole, so its threshold could be quite different.", "series": "Other records change the material, its ending, the modifier, its coverage, the kicked atoms or the angle.", "method": "Born–Oppenheimer molecular dynamics in plane-wave PAW DFT, with r²SCAN in VASP, a cutoff of 400 eV and no dipole correction. It has Γ alone, Gaussian smearing of 0.08 eV, whose free energy it follows, and the PAW files Br, Hf_pv and O.", "search": "The kicked atoms are given one common velocity, and the rest start still, at 0 K. Velocity Verlet moves them on VASP's forces, with no thermostat and a time step that keeps each move under about 0.1 Å. As bonds stretch, the electrons are solved again from spin-polarised starts, and a lower state is taken. A trial near the threshold then goes back to about where that state became the lower. The energy that it still gains is added to the outward motion of the kicked atoms and their ligands. A trial ends once the leading atom has turned back, or has come clear, with whatever it carries, by 2.5 Å more than the covalent radii's sum and at least 4 Å, or by 0.8 Å less once it's over the whole slab and pulled by under 0.2 eV/Å. One that does neither in 1.6 ps or 700 steps, or that nears the slab's next image, counts as not leaving. One that is clear counts as leaving if it has energy to spare. That is its kinetic energy along the normal, less the binding that remains and the numerical drift of the total energy, of which a hot molecule, or one with atoms that weren't kicked, is charged only its rise's share. The binding comes from the slab and the fragment calculated apart, each neutral and as it stands. Kicks are tried until one that takes it off and one that doesn't lie within 6%. That assumes that a stronger kick never does less, which can fail where the atom runs into others or can take them with it. Where that seemed likely, a weaker kick was tried too.", "limits": "This is one site and one direction, and counts only the first flight. What leaves is taken to be neutral, and the electrons stay in their lowest state that was found. Their total spin is free to change, which a real flight may be too quick for, and would then cost more. There are no vibrations, which would spread the threshold, and no spin–orbit coupling, which would lower it for a heavy open-shell atom. It isn't the ion energy at which sputtering begins, since an ion passes on only part of its energy, and that has to be turned outwards.", "check_against_measurements": "Three thresholds in r²SCAN were checked against electron-beam damage. A threshold's largest part is the energy to free an atom, which was checked by 24 elements' cohesive energies, without zero-point or spin–orbit terms. In r²SCAN those are a mean of 0.36 eV (6%) off, and the differences between elements 0.51 eV (25%), of which 94% have the right sign. The three thresholds meet the marks that were set beforehand, and those differences miss theirs, of 20%. Neither check has a surface of this sort, so it's unchecked.", "slab": "Hf₃₆Br₈O₆₈, over 131 Å². The slab was cut from the bulk crystal, with 3 trilayers, of which the lowest is held. Its back is bare and relaxed. The modified layer is the lowest, in r²SCAN+rVV10 in our DFT code, of those that learned potentials proposed after 8,916 trial structures. A plasma leaves a layer that is less ordered, and often thicker. Its lattice is r²SCAN+rVV10's, from our DFT code. Its free atoms were relaxed in r²SCAN in VASP, to a largest force of 0.04 eV/Å.", "threshold_in_r²SCAN": {"eV": 30.0, "between_eV": [29.35, 30.62], "found": "as the middle of those two kicks, to within 2.1%", "the_Hf_leaves_just_above_it_as": "HfBr₃O"}, "doubts": ["Some of these results are doubtful; see the notes after them."], "the_kicked_atoms": {"about": "In r²SCAN, before the kick. Bonds are judged by distance, up to 1.25 times the covalent radii's sum, but none is counted between a compound's cations, and only one for an H on a non-metal. Bader's charges scatter by about 0.1 e between like atoms.", "kicked_mass_Da": 338.3, "depth_of_the_Hf_under_the_highest_atom_Å": 2.5, "bonds_to_the_rest_Å": {"Hf–O": [1.96, 1.98, 2.02, 2.14], "Br–Hf": [2.8, 2.8, 2.85]}, "bonds_within_the_group_Å": {"Hf–Br": [2.67, 2.9]}, "in_the_way": "Going straight, a kicked Hf would pass 3.32 Å from Br 109. They're 4.16 Å apart at rest, and their covalent radii sum to 2.95. That atom is carried off too.", "Bader_charges_e": {"the_kicked_Hf": 2.5, "the_whole_group": 1.25, "mean_of_the_atoms_that_hold_it": {"Hf": 2.55, "O": -1.3}}, "the_slab's_gap_on_these_k_points_eV": 3.29}, "frozen_removal_energy": {"about": "The energy to take the kicked atoms far away with every atom frozen, theirs and the slab's, as single points on the r²SCAN structure. The slab and the free atoms are each neutral, and each the lowest that a few starting spins led to. The other methods start from r²SCAN's electronic states, and only rVV10 has long-range dispersion. Nothing relaxes, so it's more than a desorption energy.", "eV": {"r²SCAN": 19.05, "r²SCAN+rVV10": 19.78, "PBEsol": 18.7, "RPBE": 15.91, "HSE06": 19.01}, "the_methods": "agree that it costs energy", "spread_eV": 3.87, "spread_%_of_r²SCAN's": 20.3, "moments_in_r²SCAN_μB": {"free HfBr₂": 0, "the slab that is left": 2.0}}, "trials_in_r²SCAN": [{"kick_eV": 23.5, "outcome": "the Hf turned back", "after_fs": 441, "steps_calculated": 157, "highest_rise_of_the_group's_centre_Å": 4.91, "drift_of_the_total_energy_%_of_the_kick": 4.0}, {"kick_eV": 26.97, "outcome": "the Hf turned back", "after_fs": 788, "steps_calculated": 275, "highest_rise_of_the_group's_centre_Å": 5.46, "drift_of_the_total_energy_%_of_the_kick": 4.7}, {"kick_eV": 29.35, "outcome": "the Hf turned back", "after_fs": 479, "steps_calculated": 178, "highest_rise_of_the_group's_centre_Å": 5.82, "drift_of_the_total_energy_%_of_the_kick": 3.5}, {"kick_eV": 30.62, "outcome": "HfBr₃O leaves", "after_fs": 346, "steps_calculated": 138, "highest_rise_of_the_group's_centre_Å": 6.95, "kinetic_energy_along_the_normal_eV": 3.4, "binding_that_remains_eV": 2.05, "spare_eV": 0.96, "drift_of_the_total_energy_%_of_the_kick": 2.3}, {"kick_eV": 31.95, "outcome": "HfBr₃O leaves", "after_fs": 325, "steps_calculated": 133, "highest_rise_of_the_group's_centre_Å": 7.26, "kinetic_energy_along_the_normal_eV": 5.02, "binding_that_remains_eV": 1.6, "spare_eV": 3.03, "gained_by_changes_of_spin_state_eV": 0.01, "drift_of_the_total_energy_%_of_the_kick": 2.0}, {"kick_eV": 33.71, "outcome": "HfBr₃O leaves", "after_fs": 285, "steps_calculated": 125, "highest_rise_of_the_group's_centre_Å": 7.13, "kinetic_energy_along_the_normal_eV": 6.53, "binding_that_remains_eV": 2.21, "spare_eV": 3.87, "drift_of_the_total_energy_%_of_the_kick": 2.1}], "the_slowest_flight_that_left": {"about": "In r²SCAN, after the kick of 30.62 eV. The rise, the kinetic energy and the pull are along the normal, for the centre of mass of the kicked atoms with any ligands that hung on them, less any that have broken away. Their moment is that within the PAW spheres, which hold only part of it.", "columns": ["fs", "rise_Å", "kinetic_energy_eV", "the_cell's_potential_energy_eV", "pull_back_eV_per_Å", "moment_μB"], "rows": [[13.89, 0.57, 28.03, 2.35, 7.18, 0.0], [25.18, 1.01, 24.7, 4.97, 7.7, 0.0], [39.43, 1.52, 20.96, 7.76, 6.84, 0.0], [54.51, 2.02, 17.67, 10.06, 6.51, 0.0], [70.46, 2.5, 14.44, 12.46, 6.91, 0.0], [90.18, 3.03, 10.65, 15.21, 7.54, 0.0], [114.0, 3.56, 6.82, 16.7, 5.47, 0.0], [137.74, 4.01, 6.23, 15.9, 2.87, 0.0], [168.04, 4.53, 4.77, 17.44, -2.23, 0.0], [197.65, 5.01, 3.61, 15.99, 3.53, 0.0], [233.07, 5.5, 3.09, 16.6, 3.01, 0.0], [271.27, 6.0, 2.7, 17.52, 2.59, 0.0], [312.98, 6.52, 2.62, 18.48, -0.03, 0.0]], "hardest_pull_eV_per_Å": 7.77, "at_a_rise_of_Å": 0.92, "as_HfBr₃O_comes_clear": {"angle_from_the_normal_deg": 40, "kinetic_energy_of_its_sideways_motion_eV": 2.35, "kinetic_energy_of_its_rotation_and_vibration_eV": 2.1, "kinetic_energy_of_the_slab_eV": 5.27, "largest_move_of_an_atom_of_the_slab_Å": 1.92}}, "tests_of_the_method": {"The frozen removal energy in r²SCAN on a shifted 2×2 mesh": {"eV": 19.06, "difference_eV": 0.01, "difference_%": 0.1}}, "structure": {"about": "In Å, with atoms counted from 0.", "cell": [[11.87, 0.0, 0.0], [-4.945, 11.033, 0.0], [0.0, 0.0, 24.3]], "symbols": ["O", "O", "O", "O", "O", "O", "O", "O", "O", "Hf", "Hf", "Hf", "O", "O", "O", "Hf", "Hf", "Hf", "Hf", "Hf", "Hf", "O", "O", "O", "Hf", "Hf", "Hf", "O", "O", "O", "O", "O", "O", "O", "O", "O", "O", "O", "O", "O", "O", "O", "O", "O", "O", "Hf", "Hf", "Hf", "O", "O", "O", "Hf", "Hf", "Hf", "Hf", "Hf", "Hf", "O", "O", "O", "Hf", "Hf", "Hf", "O", "O", "O", "O", "O", "O", "O", "O", "O", "O", "O", "O", "O", "O", "O", "O", "O", "O", "Hf", "Hf", "Hf", "O", "O", "Hf", "Hf", "Hf", "Hf", "Hf", "Hf", "O", "O", "O", "Hf", "Hf", "Hf", "O", "O", "O", "O", "Br", "O", "Br", "O", "Br", "Br", "Br", "Br", "Br", "Br"], "positions": [[-3.286, 10.529, 2.0], [2.319, 6.852, 2.0], [7.924, 3.174, 2.0], [4.985, 4.093, 2.448], [10.59, 0.416, 2.448], [-0.62, 7.771, 2.448], [4.385, 0.5, 2.553], [5.045, 7.855, 2.553], [-1.22, 4.177, 2.553], [-1.768, 9.662, 2.904], [3.837, 5.984, 2.904], [9.442, 2.306, 2.904], [2.559, 4.306, 2.949], [8.164, 0.628, 2.949], [-3.046, 7.983, 2.949], [3.79, 2.556, 3.16], [4.451, 9.911, 3.16], [-1.815, 6.234, 3.16], [0.645, 3.773, 3.445], [6.25, 0.095, 3.445], [6.91, 7.45, 3.445], [1.771, 1.988, 3.136], [2.431, 9.343, 3.136], [8.036, 5.665, 3.136], [0.579, 0.316, 3.425], [1.239, 7.671, 3.425], [6.844, 3.994, 3.425], [5.826, 2.098, 3.943], [6.486, 9.454, 3.943], [0.221, 5.776, 3.943], [0.09, 9.564, 4.154], [5.695, 5.886, 4.154], [-0.571, 2.208, 4.154], [-2.697, 10.416, 4.492], [2.908, 6.738, 4.492], [8.513, 3.06, 4.492], [3.714, 2.896, 5.11], [4.401, 10.241, 5.12], [-1.878, 6.562, 5.132], [1.014, 3.846, 5.5], [6.632, 0.152, 5.496], [7.313, 7.51, 5.512], [0.232, 0.271, 5.726], [0.903, 7.649, 5.743], [6.502, 3.963, 5.724], [5.465, 2.039, 6.035], [6.175, 9.356, 6.015], [-0.137, 5.728, 6.065], [4.217, 0.426, 6.238], [4.891, 7.774, 6.191], [-1.376, 4.085, 6.284], [0.373, 9.618, 6.3], [5.978, 5.932, 6.3], [-0.282, 2.254, 6.277], [-2.686, 10.862, 6.452], [2.935, 7.195, 6.452], [8.538, 3.468, 6.481], [-1.564, 9.05, 6.54], [4.048, 5.378, 6.543], [9.671, 1.654, 6.529], [2.766, 3.809, 6.724], [8.386, 0.107, 6.722], [-2.789, 7.458, 6.783], [1.747, 1.836, 7.049], [2.472, 9.202, 7.069], [8.07, 5.463, 7.073], [1.645, 5.626, 7.251], [7.234, 1.916, 7.203], [-3.97, 9.292, 7.276], [4.439, 2.93, 7.547], [5.166, 10.189, 7.575], [-1.118, 6.571, 7.619], [0.465, 10.006, 8.347], [6.05, 6.442, 8.356], [-0.268, 2.637, 8.398], [-2.417, 10.969, 8.576], [3.247, 7.26, 8.577], [8.881, 3.375, 8.674], [2.363, 3.678, 8.82], [8.17, 0.13, 8.842], [-3.232, 7.352, 8.87], [1.51, 1.706, 9.164], [2.136, 9.04, 9.158], [7.755, 5.382, 9.122], [0.177, 0.166, 9.457], [6.451, 3.836, 9.142], [2.05, 5.699, 9.41], [7.367, 1.998, 9.392], [-3.576, 9.35, 9.433], [4.47, 3.244, 9.547], [5.221, 10.449, 9.511], [-1.098, 6.973, 9.739], [5.551, 1.333, 9.274], [6.355, 8.774, 9.803], [0.113, 5.136, 9.658], [-0.722, 10.882, 9.799], [4.909, 7.167, 9.874], [-1.198, 3.683, 9.805], [4.085, 5.201, 9.82], [3.276, 1.697, 10.195], [3.944, 9.029, 10.166], [-2.358, 5.3, 10.121], [-5.793, 2.741, 11.859], [0.9, 7.5, 9.417], [8.93, 10.347, 11.849], [-1.531, 8.946, 9.737], [4.448, 12.557, 11.259], [2.791, 6.704, 11.85], [0.614, 2.82, 11.569], [-0.935, 6.993, 12.308], [1.151, 10.084, 11.51], [6.763, 6.245, 11.548]], "held_atoms": [0, 1, 2, 3, 4, 5, 6, 7, 8, 9, 10, 11, 12, 13, 14, 15, 16, 17, 18, 19, 20, 21, 22, 23, 24, 25, 26, 27, 28, 29, 30, 31, 32, 33, 34, 35], "kicked_atoms": [97, 108, 106], "direction_of_the_kick": [0, 0, 1], "moves_of_over_0.2_Å_by_the_end_of_the_trial_at_30.62_eV": {"O 36": [-0.11, -0.14, 0.1], "O 44": [-0.33, -0.11, 0.26], "Hf 46": [-0.16, -0.13, 0.06], "O 48": [-0.02, -0.24, 0.1], "O 49": [-0.11, -0.1, 0.26], "Hf 53": [-0.15, -0.08, -0.17], "Hf 54": [0.01, -0.22, 0.03], "Hf 55": [-0.07, -0.18, 0.08], "Hf 56": [-0.17, -0.13, 0.08], "Hf 61": [-0.07, -0.18, 0.13], "Hf 62": [-0.17, -0.17, -0.15], "O 63": [-0.58, 0.55, 0.48], "O 64": [0.1, -0.19, 0.22], "O 65": [-0.25, 0.08, 0.01], "O 66": [-0.06, -0.2, -0.14], "O 67": [-0.23, -0.23, 0.03], "O 68": [-0.02, -0.19, -0.1], "O 69": [-0.49, -0.21, 0.34], "O 72": [-0.04, -0.31, 0.1], "O 73": [-0.23, -0.08, 0.14], "O 74": [-0.51, -1.0, 1.56], "O 75": [0.1, -0.22, 0.07], "O 76": [-0.12, -0.33, 0.54], "O 77": [-0.42, 0.05, -0.25], "O 78": [-0.26, -0.12, 1.27], "O 79": [0.12, 0.16, 0.06], "O 80": [-0.14, -0.06, -0.15], "Hf 81": [-0.43, -0.24, 0.57], "Hf 82": [-0.1, -0.35, 0.28], "O 84": [0.11, -0.26, -0.66], "O 85": [-0.27, -0.11, 0.38], "Hf 86": [0.32, -0.27, 1.16], "Hf 89": [-0.15, -0.29, 0.28], "Hf 90": [0.09, 0.26, 0.09], "Hf 91": [-0.21, -0.13, -0.22], "O 92": [0.04, -0.12, 0.33], "O 94": [1.56, -0.23, 7.51], "Hf 95": [-0.08, -0.3, 0.11], "Hf 96": [0.12, 0.12, 0.28], "Hf 97": [1.55, 2.52, 7.42], "O 98": [0.14, -0.11, 0.55], "O 99": [-0.06, -0.35, 0.51], "O 100": [-0.04, 0.11, 0.21], "Br 102": [1.5, -0.8, 0.11], "O 103": [-0.14, -0.74, 0.44], "Br 104": [-0.99, 0.36, -0.13], "O 105": [-0.19, -0.18, 0.42], "Br 106": [0.12, 3.31, 5.47], "Br 107": [0.52, 0.17, 0.72], "Br 108": [0.54, 5.06, 7.37], "Br 109": [0.54, -0.17, 2.62], "Br 110": [-0.24, -0.44, 0.25], "Br 111": [0.2, -0.03, 0.08]}}, "notes_on_the_results": {"doubts": ["At 30.62 eV, HfBr₃O came clear with no moment, though it has an odd number of electrons when neutral. So it's probably an ion there, and the binding that remains, 2.05 eV (7% of the kick), includes the cost of making it neutral. As an ion, it may leave after a weaker kick."]}, "run_times": ["r²SCAN relaxation in VASP (112 atoms): 669 s on 32 vCPUs (Intel Xeon).", "single point in VASP (r²SCAN), 7 runs (107 to 112 atoms): 118 to 1,115 s each on 32 vCPUs (AMD EPYC, Intel Xeon).", "single points of a free atom or molecule in VASP, in several spin states (r²SCAN), 4 runs (3 to 5 atoms): 276 to 393 s each on 16 vCPUs (AMD EPYC, Intel Xeon).", "a leg of a r²SCAN trajectory in VASP, 20 runs (112 atoms): 1,260 to 5,007 s each on 32 vCPUs (AMD EPYC, Intel Xeon).", "single points in VASP (r²SCAN, r²SCAN+rVV10, PBEsol, RPBE), 2 runs (109 to 112 atoms): 282 to 376 s each on 32 vCPUs (AMD EPYC).", "single points of a free atom or molecule in VASP, in several spin states (r²SCAN, r²SCAN+rVV10, PBEsol, RPBE) (3 atoms): 755 s on 16 vCPUs (Intel Xeon).", "r²SCAN single point in VASP, with Bader's charges by critic2 (112 atoms): 385 s on 32 vCPUs (AMD EPYC).", "single points in VASP (r²SCAN, HSE06), 2 runs (109 to 112 atoms): 1,345 to 2,159 s each on 32 vCPUs (AMD EPYC, Intel Xeon).", "single points of a free atom or molecule in VASP, in several spin states (r²SCAN, HSE06) (3 atoms): 809 s on 16 vCPUs (Intel Xeon)."]}